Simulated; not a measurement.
{"formula": "BeZnGe2As4", "space_group": "I-42m", "property": "Seebeck coefficient against doping and temperature", "of": {"carriers": "holes"}, "method": {"name": "Boltzmann equation at a constant relaxation time, on r²SCAN's bands with spin–orbit coupling", "program": "The DFT code and BoltzTraP2 26.3.1", "known_error": "In our tests on six undoped semimetals at 300 K, it had the wrong sign in four, and missed the measured coefficients by 9 to 177 μV/K. In later tests with the DFT code on ScAs and WSi₂, whose bands overlap by over 1 eV, it had the right signs, and missed their small coefficients by up to 7 μV/K. In our tests on 18 doped crystals with gaps under 1 eV in r²SCAN, it missed 76 measured coefficients by 24 μV/K in the median, and nine in ten by under 100."}, "notes": ["BoltzTraP2 interpolated the bands from 264 k-points that symmetry leaves distinct, and misses further points near the edges by about 1 meV.", "The undoped values hang on the gap, and the coefficient above all on the assumption that electrons and holes have the same relaxation time.", "Each mass is that of one parabolic band with as many holes and the same conductivity or Seebeck coefficient. Those are of the holes alone, and count the undoped crystal's own among them.", "The values without an axis are for grains of all orientations side by side.", "While one sign of carrier conducts, the coefficient depends on how the relaxation time changes with energy, and not on its length. The second set of values has scattering in proportion to the density of states, which in doped crystals missed measurements by more, nearly always falling short, and sometimes had the wrong sign.", "Doping only moves the Fermi level in the static crystal's bands, which is crude at 10²¹ per cm³. Phonon drag and polarons are left out, and whether the crystal can be so doped or so heated isn't calculated."], "caution": "Some of these results are doubtful; see the notes after them.", "values": {"net_doping_per_cm3": [1e+18, 1e+19, 1e+20, 1e+21], "seebeck_coefficient_microvolt_per_K": {"300 K": [-37, 147, 98, 37], "600 K": [-50, 30, 167, 72], "900 K": [-46, -11, 176, 103]}, "seebeck_coefficient_with_scattering_by_density_of_states_microvolt_per_K": {"300 K": [-90, -23, 40, 14], "600 K": [-109, -104, 27, 29], "900 K": [-101, -103, -43, 42]}, "seebeck_coefficient_by_axis_microvolt_per_K": {"a": {"300 K": [-32, 144, 96, 36], "600 K": [-51, 29, 163, 70], "900 K": [-51, -17, 170, 101]}, "c": {"300 K": [-52, 154, 102, 38], "600 K": [-48, 34, 176, 75], "900 K": [-32, 4, 189, 106]}}, "conductivity_over_relaxation_time_1e18_per_ohm_m_s": {"300 K": [0.61, 0.89, 6.7, 58], "600 K": [2.3, 2.1, 6.6, 58], "900 K": [4.8, 4.6, 7.3, 57]}, "conductivity_over_relaxation_time_by_axis_1e18_per_ohm_m_s": {"a": {"300 K": [0.66, 0.97, 7.1, 58], "600 K": [2.4, 2.3, 7.0, 57], "900 K": [5.1, 4.9, 7.6, 56]}, "c": {"300 K": [0.52, 0.73, 5.8, 60], "600 K": [2.0, 1.9, 6.0, 59], "900 K": [4.3, 4.1, 6.8, 58]}}, "undoped_seebeck_coefficient_microvolt_per_K": {"300 K": -71, "600 K": -58, "900 K": -49}, "undoped_seebeck_coefficient_with_scattering_by_density_of_states_microvolt_per_K": {"300 K": -96, "600 K": -109, "900 K": -101}, "undoped_seebeck_coefficient_by_axis_microvolt_per_K": {"a": {"300 K": -65, "600 K": -59, "900 K": -55}, "c": {"300 K": -86, "600 K": -56, "900 K": -36}}, "undoped_conductivity_over_relaxation_time_1e18_per_ohm_m_s": {"300 K": 0.65, "600 K": 2.3, "900 K": 4.9}, "undoped_conductivity_over_relaxation_time_by_axis_1e18_per_ohm_m_s": {"a": {"300 K": 0.7, "600 K": 2.4, "900 K": 5.2}, "c": {"300 K": 0.56, "600 K": 2.0, "900 K": 4.3}}, "undoped_carriers_of_each_sign_per_cm3": {"300 K": 2.2e+18, "600 K": 9e+18, "900 K": 2.1e+19}, "fermi_level_below_the_valence_band_top_eV": {"300 K": [0.0, 0.05, 0.16, 0.43], "600 K": [-0.02, 0.0, 0.13, 0.42], "900 K": [-0.05, -0.03, 0.09, 0.4]}, "conductivity_mass_in_electron_masses": {"300 K": [0.33, 0.37, 0.42, 0.48], "600 K": [0.4, 0.41, 0.43, 0.49], "900 K": [0.44, 0.44, 0.45, 0.5]}, "seebeck_mass_in_electron_masses": {"300 K": [0.37, 0.47, 0.76, 1.2], "600 K": [0.68, 0.7, 0.85, 1.2], "900 K": [0.88, 0.89, 0.96, 1.2]}, "highest_power_factor_over_relaxation_time_1e10_W_per_m_K2_s": {"300 K": 8.0, "600 K": 30, "900 K": 60}, "doping_at_that_power_factor_per_cm3": {"300 K": 6e+20, "600 K": 9e+20, "900 K": 1e+21}, "seebeck_coefficient_at_that_power_factor_microvolt_per_K": {"300 K": 48, "600 K": 74, "900 K": 103}, "with_a_coefficient_of_at_least_100_microvolt_per_K": {"highest_power_factor_over_relaxation_time_1e10_W_per_m_K2_s": {"300 K": 6.3, "600 K": 28}, "doping_at_that_power_factor_per_cm3": {"300 K": 9e+19, "600 K": 5e+20}, "seebeck_coefficient_at_that_power_factor_microvolt_per_K": {"300 K": 101, "600 K": 100}}, "gap_of_these_bands_eV": 0.0}, "structure": {"cell": {"a": 5.536, "c": 10.987}, "sites": [["Be", "2a", 0, 0, 0], ["Zn", "2b", 0, 0, 0.5], ["Ge", "4d", 0, 0.5, 0.25], ["As", "8i", 0.2367, 0.2367, 0.1157]], "relaxed_in": "r²SCAN", "starting_structure": "a calculated one from the Alexandria database"}, "ground_state": {"method": "r²SCAN", "program": "dft", "energy_above_hull_meV_per_atom": 15, "magnetic_order": "none"}, "notes_on_the_results": {"notes": ["The undoped crystal's own electrons and holes change the coefficient by 10 μV/K or more up to 10¹⁹ per cm³ at 300 K, up to 10²⁰ at 600 K and up to 10²⁰ at 900 K, and the second set's often at heavier doping and lower temperature too. Those values, of which some even have their sign reversed, hang on the gap, and on giving electrons and holes the same relaxation time. r²SCAN can close a real gap. HSE06 gives these bands a gap of 0.37 eV.", "The bands have next to no gap or overlap, against a gap of 0.09 eV without spin–orbit coupling. A narrow gap or an overlap can change much with the method, and these results with it.", "Within 0.3 eV of their top, the valence bands have maxima at Γ (one valley) and at Γ (one valley, 0.11 eV lower).", "The highest power factor is sought among the dopings of 10¹⁷ to 10²¹ per cm³ that give the coefficient the carriers' own sign, and leave the Fermi level within 0.5 eV of the gap. At 900 K it is still rising at one of those limits. At 300 and 600 K its coefficient is under 100 μV/K in size, so the carriers' own conduction of heat would leave a poor thermoelectric.", "The remaining notes are on the crystal's structure and ground state.", "In r²SCAN, a gap as narrow as this crystal's is often half the real one, or less."]}, "run_times": {"this_property": ["r²SCAN+SOC single point with band energies, 4 runs (8 atoms, 392 k-points): from 20 s (bands at 30 k-points) to 36 s (bands at 115 k-points) on 16 vCPUs (AMD EPYC), summing to 1.8 min.", "BoltzTraP2, band interpolation and Boltzmann transport (8 atoms, 10 bands, 264 irreducible k-points): 9 s on 4 vCPUs (AMD EPYC).", "BoltzTraP2, band interpolation and search for valleys (8 atoms, 10 bands, 264 irreducible k-points): 8 s on 4 vCPUs (AMD EPYC).", "Together these used 30 vCPU-minutes."]}}